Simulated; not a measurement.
{"formula": "SbPO4", "space_group": "P2_1/m", "property": "Mössbauer parameters", "of": {"nucleus": "121Sb"}, "method": {"name": "r²SCAN+rVV10", "program": "dft", "known_error": "In our tests its isomer shifts missed 16 measured ones by 0.5 mm/s on average, and its quadrupole couplings missed 83 measured ones of various elements, three of them Sb's, by 10% in the median."}, "notes": ["The parameters are for atoms at rest. The coupling is eQVzz, for a tabulated quadrupole moment Q of −543 mb (Stone, IAEA, INDC(NDS)-0833, 2021).", "The isomer shift is against InSb, from the density at the nucleus by a straight line that is fitted to measured shifts. In our tests that line put InSb itself at +0.47 mm/s, and not at zero. How well it ranks similar crystals hasn't been tested.", "Spin–orbit coupling is left out, which can move the gradients at and beside Sb. In our tests it moved some heavy elements' by next to nothing, and Bi's in Bi₂Se₃ by over half.", "The remaining notes are on the crystal's structure and ground state.", "The gap in r²SCAN+rVV10 is typically 20 to 30% too narrow, by our tests."], "values": {"sites": {"Sb": {"isomer_shift_mm_per_s": -6.8, "quadrupole_coupling_mm_per_s": 15.24, "Vzz_1e21_V_per_m2": -34.8, "asymmetry": 0.01, "Vzz_axis": "at 41° to its shortest bond (to O)"}}}, "structure": {"cell": {"a": 4.728, "b": 6.761, "c": 5.069, "beta": 94.91}, "sites": [["Sb", "2e", 0.2044, 0.25, 0.1733], ["P", "2e", 0.7227, 0.25, 0.6083], ["O", "2e", 0.3948, 0.25, 0.5523], ["O", "2e", 0.8277, 0.25, 0.3251], ["O", "4f", 0.1758, 0.5698, 0.2301]], "relaxed_in": "r²SCAN+rVV10", "starting_structure": "a calculated one from the Materials Project"}, "ground_state": {"method": "r²SCAN+rVV10", "program": "dft", "energy_above_hull_meV_per_atom": 0, "magnetic_order": "none"}, "notes_on_the_results": {"notes": ["By Löwdin's projections, Sb's valence shell holds 1.77 s and 1.65 p electrons, of which the p orbital along the axis of Vzz holds 0.73 electrons, and the two across it 0.46 each on average. These counts move charge from anions to cations, so they compare only between sites with like neighbours, and to about 0.03 electron. They can explain a change of tens of percent in a gradient, but no smaller one. In a few test crystals an s electron was worth about −19 mm/s of shift, and a p electron +1."]}, "run_times": {"this_property": ["r²SCAN+rVV10 single point with electric field gradients (12 atoms, 240 k-points): 8 s on 16 vCPUs (Intel Xeon).", "r²SCAN+rVV10 single point (12 atoms, 240 k-points): 12 s on 16 vCPUs (AMD EPYC).", "Together these used 5.3 vCPU-minutes."]}}